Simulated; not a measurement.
{"material": "an amorphous solid of 81.5% SiO₂, 18.5% Na₂O by moles", "nominal_atomic_percent": {"Na": 12.33, "O": 60.5, "Si": 27.17}, "how_its_cells_were_made": "The learned potential PET-MAD-S 1.6 cooled 6 melts of about 98 atoms (starting temperature 3900 to 4300 K) at 86 to 95 K/ps, with its pressure corrected to DFT's, to 45% of their starting temperature, and then to 300 K in a few ps. VASP, in r²SCAN+rVV10 without spin, then relaxed each glass's atoms and volume at 0 K. Springs kept the hot anions from pairing. So fast a quench leaves more disorder than a real glass has, and the composition may really crystallise or unmix.", "cell": "Number 1 of 6. One cell's values scatter about the glass's.", "atoms_in_the_cell": {"Na": 12, "O": 60, "Si": 27}, "structure": {"method": "A learned potential's quench, last relaxed in r²SCAN+rVV10 by our DFT code.", "cubic_cell_side_angstrom": 11.179, "positions_angstrom": {"Na": [[0.76, 6.57, 2.9], [3.32, 6.51, 5.34], [6.11, 2.35, 8.67], [1.33, 6.67, 9.62], [6.13, 4.98, 6.15], [4.63, 8.72, 3.45], [9.51, 10.31, 6.13], [9.31, 0.51, 1.13], [5.27, 10.67, 9.44], [1.05, 4.56, 6.56], [1.44, 10.33, 3.88], [4.43, 1.39, 5.19]], "O": [[4.46, 5.39, 10.53], [7.38, 1.89, 1.62], [9.75, 5.0, 1.6], [5.05, 0.78, 1.31], [5.32, 7.35, 0.92], [4.81, 5.25, 4.34], [1.25, 3.48, 2.09], [6.63, 7.71, 2.98], [0.3, 11.14, 5.9], [9.12, 3.84, 7.6], [1.07, 1.76, 4.11], [1.05, 9.07, 0.39], [4.72, 6.57, 7.09], [2.34, 10.66, 7.97], [7.21, 5.55, 1.54], [6.77, 0.89, 10.4], [10.01, 8.13, 2.0], [2.81, 3.49, 11.08], [10.16, 7.76, 6.51], [7.58, 1.37, 4.26], [9.4, 4.61, 10.1], [11.11, 2.6, 6.35], [8.62, 6.39, 3.56], [1.01, 6.31, 5.23], [4.22, 4.55, 1.83], [2.38, 1.59, 6.37], [8.77, 1.38, 6.63], [0.58, 8.98, 8.96], [2.43, 8.11, 2.53], [7.92, 8.83, 7.28], [0.05, 8.52, 4.22], [2.98, 8.15, 8.34], [5.27, 9.22, 7.47], [2.54, 1.25, 1.94], [3.0, 7.56, 11.11], [10.3, 10.62, 2.83], [0.67, 5.06, 0.12], [0.04, 5.37, 8.33], [1.41, 8.65, 6.4], [7.82, 7.97, 0.57], [7.8, 6.73, 5.76], [10.16, 6.92, 10.93], [3.89, 10.87, 3.53], [8.69, 6.35, 8.21], [6.32, 2.49, 6.34], [1.75, 1.86, 8.86], [3.4, 10.06, 0.98], [5.47, 3.03, 0.02], [6.8, 10.99, 6.25], [6.36, 8.61, 5.13], [9.8, 9.45, 10.8], [3.22, 3.14, 3.81], [0.32, 2.53, 10.97], [5.17, 7.71, 9.53], [10.28, 1.76, 8.73], [0.35, 0.1, 10.29], [5.67, 2.91, 3.32], [4.3, 1.2, 8.25], [8.7, 8.9, 4.22], [8.19, 3.75, 3.3]], "Si": [[4.48, 6.99, 10.79], [9.82, 2.41, 7.32], [8.65, 7.38, 6.97], [4.56, 7.81, 8.01], [3.76, 0.12, 2.01], [6.18, 1.6, 0.48], [0.19, 9.69, 10.38], [1.81, 9.17, 7.87], [9.69, 5.08, 8.53], [2.04, 2.38, 3.0], [1.32, 3.6, 0.48], [8.44, 5.17, 2.56], [0.4, 1.57, 9.67], [7.62, 7.64, 4.32], [6.79, 7.13, 1.5], [0.88, 1.39, 5.7], [10.23, 5.33, 0.09], [0.34, 7.7, 5.6], [6.57, 9.41, 6.5], [7.3, 1.35, 5.89], [7.21, 2.47, 3.14], [2.5, 8.68, 1.06], [10.02, 9.16, 3.29], [4.28, 4.08, 0.3], [4.52, 4.07, 3.37], [9.42, 8.14, 0.51], [2.8, 1.05, 7.89]]}}, "density": {"method": "The volume that VASP's r²SCAN+rVV10 gave after the learned potential's quench.", "known_error": "It was 4% from the measured density (root mean square) in 45 oxide glasses and dense films.", "g_per_cm3": 2.37}, "thermal_conductivity": {"method": "Calculated by the harmonic theory of Allen and Feldman, in r²SCAN+rVV10 without spin, by our plane-wave PAW DFT code. That relaxed the cell's atoms again at its volume, to 0.003 eV/Å, and found its force constants by perturbation theory, at 500 eV and Γ. They were interpolated to 4×4×4 wavevectors, with the long-ranged forces of the Born charges. A mode's diffusivity sums its couplings to the others by the heat flux, and we gave that sum's delta function a Gaussian's standard deviation of 1.3 meV, which is four spacings of the lower half of the modes. The modes have Bose–Einstein statistics, and the structure is frozen at every temperature. Anharmonicity, the long free paths of sound waves, any electrons' heat and a film's interfaces are left out.", "known_error": "It usually reads low, and it failed its check on films. For about 55 bulk oxide glasses at room temperature, it gave a median 0.8 of the measured value, and 0.65 to 1.1 for eight in ten. About a quarter of those were measured as diffusivities, which we multiplied by our own heat capacities. For 19 oxide and nitride films the median was 0.8 too, but that range was 0.5 to 1.6, and it predicted the changes between one laboratory's films no better than assuming none. In–Zn and In–Ga–Zn oxides read 0.45 to 0.75, and no oxide of Hf or Zr could be checked. Other temperatures are nearly unchecked, and the cold values can be much lower still, as Si₃N₄'s was at 100 K.", "at_300_k_w_per_m_k": 0.812, "along_x_y_and_z_at_300_k_w_per_m_k": [0.785, 0.788, 0.864], "by_temperature_w_per_m_k": {"100 K": 0.423, "150 K": 0.577, "200 K": 0.682, "250 K": 0.756, "300 K": 0.812, "400 K": 0.89, "500 K": 0.939, "600 K": 0.971}}, "dielectric_response": {"method": "Perturbation theory in r²SCAN+rVV10 by our DFT code, on a shifted 2×2×2 mesh, with the ions' part from the harmonic modes at Γ. One soft mode can dominate that part in a cell.", "known_error": "These weren't themselves checked against measurements. In 356 oxide cells both constants were a median 2% above those of a method in VASP, whose static constant erred by about 25% against measured oxides. That one was 1.6 to 1.8 times too high for five of nine films with much La or Zr, and only 0.4 to 0.6 of the four highest measured constants, those of Nb₂O₅, SrTa₂O₆, LaLuO₃ and a bismuth borate.", "electronic_dielectric_constant": 2.22, "static_dielectric_constant": 5.32, "mean_born_charges_e": {"Na": 1.08, "O": -1.61, "Si": 3.09}}, "run_times": ["r²SCAN+rVV10 relaxation, perturbation theory with a field and Allen–Feldman sums in our DFT code (99 atoms): 452 s on 16 vCPUs (AMD EPYC)."]}